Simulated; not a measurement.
{"formula": "AgHgAsS3", "space_group": "Cc", "property": "elastic stiffness", "method": {"name": "r²SCAN, from the stresses under strains of about 1% with the atoms relaxed, at 0 K", "program": "dft", "known_error": "In our tests of r²SCAN on semiconductors and insulators without moments, the bulk modulus was typically 6% from the measured one (167 crystals), and the shear modulus 4%, mostly too high (57)."}, "notes": ["The constants are the independent ones, in Voigt's notation, with x along a and y in the plane of a and b.", "The first three moduli are a polycrystal's, as Hill's means of Reuss's and Voigt's bounds, and they give the sound speeds and the Debye temperature. The hydrostatic bulk modulus is a single crystal's, in the limit of zero pressure. The minimum conductivity is Cahill's estimate of what vibrations alone would carry in the same solid fully disordered, at high temperature, and isn't the crystal's.", "An elastically stable crystal can still have unstable vibrations.", "The values leave out spin–orbit coupling.", "The remaining notes are on the crystal's structure and ground state.", "r²SCAN puts Cu's and Ag's filled d levels too high, so such a compound's gap is typically 0.6 to 1.1 eV too narrow, and can close."], "structure": {"cell": {"a": 6.701, "b": 11.339, "c": 7.848, "beta": 114.13}, "sites": [["Ag", "4a", 0, 0.0195, 0], ["Hg", "4a", 0.0231, 0.3189, 0.5332], ["As", "4a", 0.0278, 0.3528, 0.0485], ["S", "4a", 0.3953, 0.375, 0.1936], ["S", "4a", 0.4268, 0.0093, 0.1742], ["S", "4a", 0.469, 0.2855, 0.7377]], "relaxed_in": "r²SCAN", "starting_structure": "a measured one from the Crystallography Open Database"}, "values": {"bulk_modulus_GPa": 36.5, "shear_modulus_GPa": 15.6, "young_modulus_GPa": 40.9, "poisson_ratio": 0.31, "elastically_stable": true, "elastic_constants_GPa": {"C11": 69.3, "C12": 28.3, "C13": 22.9, "C22": 70.8, "C23": 26.6, "C33": 46.1, "C44": 15.6, "C55": 13.6, "C66": 19.5, "C15": 5.1, "C25": -6.7, "C35": -6.6, "C46": -6.2}, "density_g_per_cm3": 5.85, "hydrostatic_bulk_modulus_GPa": 34.9, "bulk_modulus_bounds_GPa": [34.9, 38.0], "shear_modulus_bounds_GPa": [14.2, 17.0], "universal_anisotropy_index": 1.1, "bulk_over_shear_modulus": 2.34, "young_moduli_along_x_y_z_GPa": [47.1, 49.3, 30.8], "linear_compressibilities_along_x_y_z_per_TPa": [5.67, 6.56, 16.4], "longitudinal_sound_speed_km_per_s": 3.13, "transverse_sound_speed_km_per_s": 1.63, "mean_sound_speed_km_per_s": 1.83, "debye_temperature_K": 192, "minimum_lattice_thermal_conductivity_W_per_m_K": 0.44}, "measured": ["The measured hardness is 1.13 GPa, a Vickers hardness, under 0.245 N, by microindentation, on natural grains (Johan et al., Bulletin de la Société française de Minéralogie et de Cristallographie, 1974).", "A hardness depends on the load, and on the sample's defects and grain size.", "Measured: density 6.11 g/cm³ (laffittite)."], "ground_state": {"method": "r²SCAN", "program": "dft", "energy_above_hull_meV_per_atom": 4, "magnetic_order": "none"}, "run_times": {"this_property": ["r²SCAN relaxation in a fixed cell for the elastic constants, 9 runs (12 atoms, 84 k-points): from 27 s (6 steps) to 48 s (7 steps) on 16 vCPUs (AMD EPYC), summing to 5.7 min."]}}